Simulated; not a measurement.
{"property": "hyperfine couplings of a paramagnetic defect, as ESR and ENDOR would see them", "host": "silicon", "formula": "Si", "defect": "Se on a site of Si next to an interstitial H", "symbol": "Se_Si–H_i", "charge": 0, "spin_S": "1/2", "method": "Every coupling is calculated by DFT, and not measured, in the plane-wave PAW program VASP 6.6.1 (a patched build), with the tensors as in Szász, Hornos, Marsman and Gali (Phys. Rev. B 88, 075202). Each is under its method's name: the screened hybrid HSE06; DD-PBE0, an unscreened hybrid with a share of 1/ε∞ = 0.089 of exact exchange (with ε∞ from HSE06 in our DFT code); the meta-GGA r²SCAN; or the GGA PBEsol. With less exact exchange a trapped carrier tends to spread further. The cell has 216 sites, on r²SCAN's lattice from our DFT code, with the Γ point alone, a cutoff of 400 eV and the PAW files H, Se_GW and Si_GW. The starting structure and the spin came from an earlier search over sites, shapes and spins, in r²SCAN and HSE06 in our DFT code. HSE06 relaxed it at that spin, aiming at forces under 0.05 eV/Å. Each method was then made self-consistent at that one structure and spin, from HSE06's orbitals. To show the one k-point's error, which is probably smaller in the hybrids, PBEsol was also run on a 2×2×2 Monkhorst–Pack mesh. It leaves out the frozen core's polarisation at Se and Si. The calculation is scalar-relativistic, with no spin–orbit coupling, and so has no g shift and no orbital term. It has no vibrations either. Nuclear spins, moments and abundances are from EasySpin's table, after Stone (IAEA INDC(NDS)-0658 and 0650).", "lab_check": "For nuclei other than transition-metal guests' own, the method passed its check against 73 measured couplings of 45 centres: HSE06's median error in a coupling's size was 7%, with 65 within 30%. DD-PBE0's was 7%, r²SCAN's 10% and PBEsol's 19%. HSE06's median error in 16 measured quadrupole couplings' sizes was 8%, and 58 of 71 centres had the point group of their source's model. Signs weren't checked, and many of the measured values were read from abstracts or from others' tables. Another 8 measured centres have no finished calculation.", "known_error": "In tests in HSE06 on a few centres, the largest coupling of the atom with the most spin changed by up to 7% in a cell twice as large (5 centres, in SiC, AlN, Si₃N₄ and HfO₂), by up to 3% with a higher cutoff and finer grids (9 centres), and by under 1% when relaxed further (10). In the first two of those tests, weaker couplings changed by up to 11% and 6%. All of those were at the Γ point. For five more centres in smaller cells of InGaZnO₄, In₂O₃ and ZnO, three of them at a mean-value point, the higher cutoff and finer grids changed none by over 4%. In narrower gaps the spin reaches further, and the errors are larger: for Se⁺ in Si, in PBEsol, 512 sites on a mesh changed the nearest Si's coupling by about 20%, and a weaker one by over a factor of two. Each PAW file was tested on a few small radicals or free ions, against all-electron X2C in PySCF in the same functional, with the coupling's operator by our own code. Each isotope below has VASP's error in a for the worst test with s-like spin, and for the worst with pure p or d spin, whose a comes from polarisation alone, where there was such a test. Those errors are percentages of the all-electron HSE06 value, and a positive one lies on the side away from zero. With p or d spin, much of r²SCAN's and PBEsol's difference from HSE06 in a is this error in the core's treatment, so b and the atoms' spins compare the functionals more fairly. The field gradients weren't tested in that way. Quadrupole couplings of B, Zn, Ga, Ge and In may be somewhat off. Searching 61 defects again, with three times the random moves, found a lower state at 7 of their 183 stable charges (4%).", "definitions": "Couplings are for H = S·A·I, with the state's whole spin S, and include the sign of the isotope's magnetic moment. The isotropic part a is the contact term. The axial part b is half of the dipolar principal value of largest size, so an axial tensor has a + 2b along its axis and a − b across it. At g = 2, 28.0 MHz splits a line by 1 mT. Vzz is the electric field gradient's principal value of largest size, and η is |Vxx − Vyy|/|Vzz|. In the methods other than HSE06, b and Vzz are from the principal values whose axes lie nearest to HSE06's. An atom's spin is the net spin, in electrons, of all the space that is nearer to it than to any other atom, so a vacancy's is shared among its neighbours. The parts by angular momentum are those within its PAW sphere, which misses much of a diffuse orbital and can take in some of a neighbour's. Places are in Å from the defect's middle. They and the axes are in the Cartesian frame of the primitive cell below. A small v is a vacancy.", "notes": ["In HSE06 26% of the net spin lies on the half of the cell's atoms that are furthest from the defect and from its main spins, so the cell is too small for this state, and its couplings would be quite different in a real crystal.", "In PBEsol on the mesh a level is partly filled, or a filled one lies above an empty one, so there the state isn't a gapped ground state at this spin."], "structure_in_HSE06": {"in_words": "One Se lies on a 4-fold site of Si, with 3 Si at 2.45 Å. One H lies between the sites, with 1 Si at 1.53 Å. Those two atoms are 4.72 Å apart.", "atoms_as_element_x_y_z_spin": ["Se 1.36 1.36 -1.36 0.04", "H -1.36 -1.36 1.36 0.00", "Si -0.48 -0.48 0.48 0.01", "Si -0.02 -2.80 2.80 0.00", "Si -2.80 -0.02 2.80 0.00", "Si -2.80 -2.80 0.02 0.00", "Si 2.75 -0.09 -2.75 0.08", "Si 2.75 2.75 0.09 0.08", "Si -0.10 2.75 -2.76 0.08", "Si 1.38 -1.46 1.46 0.00", "Si -1.47 1.38 1.46 0.00", "Si -1.47 -1.46 -1.38 0.00", "Si -1.40 -1.40 4.12 0.00", "Si -1.40 -4.12 1.40 0.00", "Si -4.12 -1.40 1.40 0.00"]}, "spin_on_all_atoms_by_element": {"HSE06": {"H": 0.0, "Se": 0.04, "Si": 0.95}, "DD-PBE0": {"H": 0.01, "Se": 0.04, "Si": 0.95}, "r²SCAN": {"H": 0.0, "Se": 0.04, "Si": 0.96}, "PBEsol": {"H": 0.01, "Se": 0.04, "Si": 0.96}, "PBEsol on the mesh": {"H": 0.01, "Se": 0.04, "Si": 0.95}}, "isotopes": {"⁷⁷Se": {"I": "1/2", "γ/2π_MHz/T": 8.157, "natural_abundance_percent": 7.63, "tests_on_radicals": {"with s-like spin": {"all_electron_a_in_HSE06_MHz": 1098, "VASP's_error_percent": {"HSE06": 2, "r²SCAN": -3, "PBEsol": 5}}, "with pure p spin": {"all_electron_a_in_HSE06_MHz": -26.3, "VASP's_error_percent": {"HSE06": 36, "r²SCAN": 220, "PBEsol": -86}}, "VASP's_error_in_b_in_HSE06_percent": 2}}, "¹H": {"I": "1/2", "γ/2π_MHz/T": 42.577, "natural_abundance_percent": 99.9885, "tests_on_radicals": {"with s-like spin": {"all_electron_a_in_HSE06_MHz": 1440, "VASP's_error_percent": {"HSE06": 0, "r²SCAN": 1, "PBEsol": 0}}}}, "²⁹Si": {"I": "1/2", "γ/2π_MHz/T": -8.465, "natural_abundance_percent": 4.6832, "tests_on_radicals": {"with s-like spin": {"all_electron_a_in_HSE06_MHz": -416, "VASP's_error_percent": {"HSE06": 1, "r²SCAN": -5, "PBEsol": 2}}, "with pure p spin": {"all_electron_a_in_HSE06_MHz": -145, "VASP's_error_percent": {"HSE06": 3, "r²SCAN": -15, "PBEsol": 8}}, "VASP's_error_in_b_in_HSE06_percent": -1}}}, "about_the_shells": "No symmetry was imposed on the runs. The approximate point group has those of the crystal's operations that keep the nearby atoms within 0.07 Å (0.2 Å in a flexible network, if its bonds match), and the main spins and their couplings within 15%, in HSE06 or on a mesh if one was run. Spins and tensors are averaged over it, since the supercell and its k-point often have less symmetry than the defect. Where they split like nuclei by more than that, the group found is too low. A shell is the nuclei of one element that lie about as far from the defect's middle and whose principal values match within about 5% of the largest, by symmetry or by chance. Its values are their mean, and its place, neighbours and axis are those of one of them. Only the defect's own atoms, those with the most spin and the most strongly coupled are given, and none that lies nearly as close to the defect's image in the next cell. The values are for one frozen structure, whose spin can be gathered on fewer atoms than ESR finds. A real centre that hops or tunnels between like distortions shows their average, and one on another of the host's sites may differ.", "approximate_point_group": "C3v", "shells": [{"nucleus": "⁷⁷Se", "count": 1, "role": "the defect's own", "place_Å": "1.36 1.36 -1.36", "from_the_nearest_atom_with_the_most_spin_Å": 2.45, "neighbours": "3 Si at 2.45 Å", "spin_on_each_atom": {"HSE06": 0.043, "DD-PBE0": 0.043, "r²SCAN": 0.037, "PBEsol": 0.041, "PBEsol on the mesh": 0.04}, "spin_in_its_sphere_in_HSE06": {"s": 0.026, "p": -0.001, "d": 0.003}, "isotropic_a_MHz": {"HSE06": 873, "DD-PBE0": 777, "r²SCAN": 803, "PBEsol": 639, "PBEsol on the mesh": 541}, "axial_b_MHz": {"HSE06": 19.8, "DD-PBE0": 16.5, "r²SCAN": 19.9, "PBEsol": 11.7, "PBEsol on the mesh": 11.6}, "principal_values_in_HSE06_MHz": [912, 853, 853], "axis_of_b_in_HSE06": "0.58 0.58 -0.58"}, {"nucleus": "¹H", "count": 1, "role": "the defect's own", "place_Å": "-1.36 -1.36 1.36", "from_the_nearest_atom_with_the_most_spin_Å": 5.96, "neighbours": "1 Si at 1.53 Å", "spin_on_each_atom": {"HSE06": 0.004, "DD-PBE0": 0.005, "r²SCAN": 0.004, "PBEsol": 0.005, "PBEsol on the mesh": 0.005}, "spin_in_its_sphere_in_HSE06": {"s": 0.002}, "isotropic_a_MHz": {"HSE06": 8.95, "DD-PBE0": 9.14, "r²SCAN": 9.84, "PBEsol": 9.31, "PBEsol on the mesh": 8.66}, "axial_b_MHz": {"HSE06": 0.08, "DD-PBE0": 0.08, "r²SCAN": 0.08, "PBEsol": 0.09, "PBEsol on the mesh": 0.1}, "principal_values_in_HSE06_MHz": [9.12, 8.87, 8.87], "axis_of_b_in_HSE06": "0.58 0.58 -0.58"}, {"nucleus": "²⁹Si", "count": 3, "role": "the one with the most spin in HSE06", "place_Å": "2.75 -0.09 -2.75", "neighbours": "3 Si at 2.34 to 2.35 Å and 1 Se at 2.45 Å", "spin_on_each_atom": {"HSE06": 0.083, "DD-PBE0": 0.077, "r²SCAN": 0.083, "PBEsol": 0.065, "PBEsol on the mesh": 0.058}, "spin_in_its_sphere_in_HSE06": {"s": 0.003, "p": 0.025, "d": 0.001}, "isotropic_a_MHz": {"HSE06": -22.8, "DD-PBE0": -19.2, "r²SCAN": -27.2, "PBEsol": -15.4, "PBEsol on the mesh": -21.7}, "axial_b_MHz": {"HSE06": -8.07, "DD-PBE0": -7.62, "r²SCAN": -8.29, "PBEsol": -6.39, "PBEsol on the mesh": -5.5}, "principal_values_in_HSE06_MHz": [-38.9, -14.8, -14.7], "axis_of_b_in_HSE06": "0.59 -0.54 -0.59"}, {"nucleus": "²⁹Si", "count": 1, "place_Å": "-0.48 -0.48 0.48", "from_the_nearest_atom_with_the_most_spin_Å": 4.59, "neighbours": "1 H at 1.53 Å and 3 Si at 2.33 Å", "spin_on_each_atom": {"HSE06": 0.006, "DD-PBE0": 0.006, "r²SCAN": 0.006, "PBEsol": 0.007, "PBEsol on the mesh": 0.006}, "spin_in_its_sphere_in_HSE06": {"s": 0.003}, "isotropic_a_MHz": {"HSE06": -32.3, "DD-PBE0": -32.1, "r²SCAN": -32.3, "PBEsol": -32.6, "PBEsol on the mesh": -23.2}, "axial_b_MHz": {"HSE06": -0.03, "DD-PBE0": -0.08, "r²SCAN": -0.01, "PBEsol": -0.2, "PBEsol on the mesh": -0.2}, "principal_values_in_HSE06_MHz": [-32.3, -32.2, -32.2]}, {"nucleus": "²⁹Si", "count": 6, "place_Å": "2.68 5.40 2.76", "from_the_nearest_atom_with_the_most_spin_Å": 3.76, "neighbours": "4 Si at 2.35 to 2.36 Å", "spin_on_each_atom": {"HSE06": 0.014, "DD-PBE0": 0.014, "r²SCAN": 0.014, "PBEsol": 0.014, "PBEsol on the mesh": 0.011}, "spin_in_its_sphere_in_HSE06": {"s": 0.002, "p": 0.002, "d": 0.001}, "isotropic_a_MHz": {"HSE06": -20.8, "DD-PBE0": -20.0, "r²SCAN": -20.3, "PBEsol": -18.6, "PBEsol on the mesh": -13.5}, "axial_b_MHz": {"HSE06": -0.93, "DD-PBE0": -0.88, "r²SCAN": -1.03, "PBEsol": -0.77, "PBEsol on the mesh": -0.49}, "principal_values_in_HSE06_MHz": [-22.7, -20.4, -19.4], "axis_of_b_in_HSE06": "0.89 -0.03 0.45"}, {"nucleus": "²⁹Si", "count": 3, "place_Å": "5.41 -0.05 0.05", "from_the_nearest_atom_with_the_most_spin_Å": 3.86, "neighbours": "4 Si at 2.35 to 2.36 Å", "spin_on_each_atom": {"HSE06": 0.01, "DD-PBE0": 0.009, "r²SCAN": 0.01, "PBEsol": 0.009, "PBEsol on the mesh": 0.01}, "spin_in_its_sphere_in_HSE06": {"s": 0.002, "p": 0.001}, "isotropic_a_MHz": {"HSE06": -20.7, "DD-PBE0": -19.8, "r²SCAN": -20.2, "PBEsol": -19.5, "PBEsol on the mesh": -16.0}, "axial_b_MHz": {"HSE06": -0.64, "DD-PBE0": -0.59, "r²SCAN": -0.72, "PBEsol": -0.52, "PBEsol on the mesh": -0.57}, "principal_values_in_HSE06_MHz": [-22.0, -20.2, -19.9], "axis_of_b_in_HSE06": "0.78 0.44 -0.44"}, {"nucleus": "²⁹Si", "count": 3, "place_Å": "6.76 6.76 -1.32", "from_the_nearest_atom_with_the_most_spin_Å": 5.84, "neighbours": "4 Si at 2.35 to 2.36 Å", "spin_on_each_atom": {"HSE06": 0.004, "DD-PBE0": 0.004, "r²SCAN": 0.005, "PBEsol": 0.005, "PBEsol on the mesh": 0.004}, "spin_in_its_sphere_in_HSE06": {"s": 0.002, "p": 0.001}, "isotropic_a_MHz": {"HSE06": -19.0, "DD-PBE0": -18.9, "r²SCAN": -18.2, "PBEsol": -20.1, "PBEsol on the mesh": -16.7}, "axial_b_MHz": {"HSE06": -0.32, "DD-PBE0": -0.33, "r²SCAN": -0.39, "PBEsol": -0.33, "PBEsol on the mesh": -0.11}, "principal_values_in_HSE06_MHz": [-19.6, -18.7, -18.6], "axis_of_b_in_HSE06": "0.71 0.71 0.07"}, {"nucleus": "²⁹Si", "count": 6, "place_Å": "1.31 6.76 4.13", "from_the_nearest_atom_with_the_most_spin_Å": 5.86, "neighbours": "4 Si at 2.36 Å", "spin_on_each_atom": {"HSE06": 0.009, "DD-PBE0": 0.009, "r²SCAN": 0.009, "PBEsol": 0.008, "PBEsol on the mesh": 0.008}, "spin_in_its_sphere_in_HSE06": {"s": 0.002, "p": 0.001}, "isotropic_a_MHz": {"HSE06": -16.1, "DD-PBE0": -15.1, "r²SCAN": -14.7, "PBEsol": -14.4, "PBEsol on the mesh": -14.7}, "axial_b_MHz": {"HSE06": -0.53, "DD-PBE0": -0.52, "r²SCAN": -0.58, "PBEsol": -0.45, "PBEsol on the mesh": -0.4}, "principal_values_in_HSE06_MHz": [-17.2, -15.8, -15.4], "axis_of_b_in_HSE06": "0.85 -0.41 -0.33"}], "agreement_between_methods": {"about": "Each is against HSE06. The overlap is 1 − Σ|s − s′|/Σ(|s| + |s′|) over all atoms, and is 1 where their spins are the same. The counts and the mean are over the shells above that have a principal value of 5 MHz or more in HSE06, and the mean is of the changes' sizes, in the principal value whose axis lies nearest to that of HSE06's largest.", "DD-PBE0": {"overlap_of_the_atoms'_spins": 0.98, "shells_with_the_same_sign_of_a": "8 of 8", "same_strongest_shell": true, "mean_change_in_the_largest_principal_value_percent": 5}, "r²SCAN": {"overlap_of_the_atoms'_spins": 0.97, "shells_with_the_same_sign_of_a": "8 of 8", "same_strongest_shell": true, "mean_change_in_the_largest_principal_value_percent": 5}, "PBEsol": {"overlap_of_the_atoms'_spins": 0.93, "shells_with_the_same_sign_of_a": "8 of 8", "same_strongest_shell": true, "mean_change_in_the_largest_principal_value_percent": 12}}, "host_crystal": {"space_group": "Fd-3m", "primitive_cell_Å": ["0.0000 2.7221 -2.7221", "-2.7221 -2.7221 0.0000", "0.0000 2.7221 2.7221"], "supercell_matrix": [[-3, -6, -3], [-3, 0, 3], [-3, 0, -3]], "nearest_image_Å": 16.3}, "run_times": ["a rough start in PBEsol or PBEsol+U, an HSE06 relaxation, and the couplings in HSE06 and then in the three other methods, and in PBEsol on a mesh, in VASP (217 atoms): 4,330 s on 32 vCPUs (AMD EPYC)."]}